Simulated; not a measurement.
{"series": "Mn–O pairs in conductors", "what_changes": "the host", "about": "These values are gathered from the members' own records, and the series may have further members that aren't given here. A pair of members is compared in the methods that have both. The methods disagree on it if two put it in opposite orders, each by more than any stated margin, and it's otherwise too close to tell if one is within that margin. Signs are counted likewise. A percentage is null where the mean size is within the margin. Agreement between methods doesn't show that they're right.", "quantities": [{"quantity": "the greatest binding energy among the forms calculated, positive where the two attract, in eV", "methods_and_checks": [{"for": ["Al, with Mn (in place of Al) and O (between the sites)"], "about": "Plane-wave PAW DFT in VASP 6.6.1, at 0 K and with no zero-point energy, in one periodic supercell of the ideal crystal. The learned potential PET-MAD proposed starts, and r²SCAN relaxed them. PBEsol and RPBE are single points on those structures, scaled to each one's own volume, and might themselves prefer others. r²SCAN is corrected to a denser k-mesh, on which the other two ran self-consistently. All three share r²SCAN's correction for elastic images. Against five measured pairs of substitutional metals in Cu and Ag, r²SCAN's mean error is 0.03 eV (29%), and it missed our mark on their differences, so close members may be out of order. It binds six measured pairs with interstitial guests in Nb and Ta 8 to 80% too weakly, which met our mark for two interstitials, and missed it for an interstitial with a substitutional guest. Compounds haven't been checked. In three tests in Al and Cu, a larger cell moved r²SCAN's values by 0.001 to 0.08 eV (2 to 60%)."}, {"for": ["Cu, with Mn (in place of Cu) and O (between the sites)", "CuAl₂, with Mn (in place of Cu) and O (between the sites)", "Ir, with Mn (in place of Ir) and O (off-centre in a vacancy of Ir)", "Mo, with Mn (in place of Mo) and O (between the sites)", "NiAl, with Mn (in place of Al) and O (off-centre in a vacancy of Ni)", "Rh, with Mn (in place of Rh) and O (between the sites)", "Ru, with Mn (in place of Ru) and O (between the sites)", "RuAl, with Mn (in place of Al) and O (between the sites)"], "about": "Plane-wave PAW DFT in VASP 6.6.1, at 0 K and with no zero-point energy, in one periodic supercell of the ideal crystal. The learned potential PET-MAD proposed starts, and r²SCAN relaxed them. PBEsol and RPBE are single points on those structures, scaled to each one's own volume, and might themselves prefer others. All three share r²SCAN's corrections for a denser k-mesh and for elastic images. Against five measured pairs of substitutional metals in Cu and Ag, r²SCAN's mean error is 0.03 eV (29%), and it missed our mark on their differences, so close members may be out of order. It binds six measured pairs with interstitial guests in Nb and Ta 8 to 80% too weakly, which met our mark for two interstitials, and missed it for an interstitial with a substitutional guest. Compounds haven't been checked. In three tests in Al and Cu, a larger cell moved r²SCAN's values by 0.001 to 0.08 eV (2 to 60%)."}, {"for": ["fcc-Co, with Mn (in place of Co) and O (between the sites)"], "about": "Plane-wave PAW DFT in VASP 6.6.1, at 0 K and with no zero-point energy, in one periodic supercell of the ideal crystal. The learned potential PET-MAD proposed starts, and r²SCAN relaxed them. PBEsol and RPBE are single points on those structures, scaled to each one's own volume, and might themselves prefer others. All three share r²SCAN's corrections for a denser k-mesh and for elastic images. Against five measured pairs of substitutional metals in Cu and Ag, r²SCAN's mean error is 0.03 eV (29%), and it missed our mark on their differences, so close members may be out of order. It binds six measured pairs with interstitial guests in Nb and Ta 8 to 80% too weakly, which met our mark for two interstitials, and missed it for an interstitial with a substitutional guest. Compounds haven't been checked. In three tests in Al and Cu, a larger cell moved r²SCAN's values by 0.001 to 0.08 eV (2 to 60%). r²SCAN overstates cobalt's moment, which may shift these energies. In this host it often binds close pairs with C or N far more strongly than the other two methods, by enough to change the sign."}], "members": [{"member": "Al, with Mn (in place of Al) and O (between the sites)", "note": "r²SCAN's are 4.35 Å apart. Its own record lists doubts.", "r²SCAN": 0.038, "PBEsol": 0.037, "RPBE": 0.026}, {"member": "Cu, with Mn (in place of Cu) and O (between the sites)", "note": "r²SCAN's are 1.90 Å apart.", "r²SCAN": 0.478, "PBEsol": 0.531, "RPBE": 0.485}, {"member": "CuAl₂, with Mn (in place of Cu) and O (between the sites)", "note": "r²SCAN's are 3.84 Å apart. Its own record lists doubts.", "r²SCAN": 0.076, "PBEsol": 0.105, "RPBE": 0.083}, {"member": "Ir, with Mn (in place of Ir) and O (off-centre in a vacancy of Ir)", "note": "r²SCAN's are 1.84 Å apart. Its own record lists doubts.", "r²SCAN": 0.621, "PBEsol": 0.654, "RPBE": 0.613}, {"member": "Mo, with Mn (in place of Mo) and O (between the sites)", "note": "r²SCAN's are 1.88 Å apart. Its own record lists doubts.", "r²SCAN": 0.867, "PBEsol": 0.946, "RPBE": 0.797}, {"member": "NiAl, with Mn (in place of Al) and O (off-centre in a vacancy of Ni)", "note": "r²SCAN's are 2.11 Å apart. Its own record lists doubts.", "r²SCAN": 0.152, "PBEsol": 0.085, "RPBE": 0.1}, {"member": "Rh, with Mn (in place of Rh) and O (between the sites)", "note": "r²SCAN's are 1.81 Å apart.", "r²SCAN": 0.611, "PBEsol": 0.808, "RPBE": 0.656}, {"member": "Ru, with Mn (in place of Ru) and O (between the sites)", "note": "r²SCAN's are 1.77 Å apart. Its own record lists doubts.", "r²SCAN": 0.908, "PBEsol": 1.081, "RPBE": 0.934}, {"member": "RuAl, with Mn (in place of Al) and O (between the sites)", "note": "r²SCAN's are 4.50 Å apart. Its own record lists doubts.", "r²SCAN": 0.016, "PBEsol": 0.035, "RPBE": 0.026}, {"member": "fcc-Co, with Mn (in place of Co) and O (between the sites)", "note": "r²SCAN's are 1.94 Å apart. Its own record lists doubts.", "r²SCAN": 0.287, "PBEsol": 0.3, "RPBE": 0.221}], "agreement": {"margin": 0.02, "all methods": {"on_each_member's_sign": {"agree": 9, "disagree": 0, "too_close_to_tell": 1}, "on_each_pair's_order": {"agree": 42, "disagree": 0, "too_close_to_tell": 3}}, "PBEsol against r²SCAN": {"on_each_member's_sign": {"agree": 9, "disagree": 0, "too_close_to_tell": 1}, "on_each_pair's_order": {"agree": 42, "disagree": 0, "too_close_to_tell": 3}, "mean_difference": 0.0528, "mean_absolute_difference_as_percent_of_the_mean_size": 16.4, "mean_absolute_difference_in_changes_between_members_as_percent_of_their_mean_size": 22.2}, "RPBE against r²SCAN": {"on_each_member's_sign": {"agree": 9, "disagree": 0, "too_close_to_tell": 1}, "on_each_pair's_order": {"agree": 42, "disagree": 0, "too_close_to_tell": 3}, "mean_difference": -0.0113, "mean_absolute_difference_as_percent_of_the_mean_size": 7.5, "mean_absolute_difference_in_changes_between_members_as_percent_of_their_mean_size": 11.4}}}, {"quantity": "the binding energy of the closest form calculated (r²SCAN's lowest of any within 0.15 Å of the least distance), positive where the two attract, in eV", "methods_and_checks": [{"for": ["Al, with Mn (in place of Al) and O (between the sites)"], "about": "Plane-wave PAW DFT in VASP 6.6.1, at 0 K and with no zero-point energy, in one periodic supercell of the ideal crystal. The learned potential PET-MAD proposed starts, and r²SCAN relaxed them. PBEsol and RPBE are single points on those structures, scaled to each one's own volume, and might themselves prefer others. r²SCAN is corrected to a denser k-mesh, on which the other two ran self-consistently. All three share r²SCAN's correction for elastic images. Against five measured pairs of substitutional metals in Cu and Ag, r²SCAN's mean error is 0.03 eV (29%), and it missed our mark on their differences, so close members may be out of order. It binds six measured pairs with interstitial guests in Nb and Ta 8 to 80% too weakly, which met our mark for two interstitials, and missed it for an interstitial with a substitutional guest. Compounds haven't been checked. In three tests in Al and Cu, a larger cell moved r²SCAN's values by 0.001 to 0.08 eV (2 to 60%)."}, {"for": ["Cu, with Mn (in place of Cu) and O (between the sites)", "CuAl₂, with Mn (in place of Cu) and O (between the sites)", "Ir, with Mn (in place of Ir) and O (off-centre in a vacancy of Ir)", "Mo, with Mn (in place of Mo) and O (between the sites)", "NiAl, with Mn (in place of Al) and O (off-centre in a vacancy of Ni)", "Rh, with Mn (in place of Rh) and O (between the sites)", "Ru, with Mn (in place of Ru) and O (between the sites)", "RuAl, with Mn (in place of Al) and O (between the sites)"], "about": "Plane-wave PAW DFT in VASP 6.6.1, at 0 K and with no zero-point energy, in one periodic supercell of the ideal crystal. The learned potential PET-MAD proposed starts, and r²SCAN relaxed them. PBEsol and RPBE are single points on those structures, scaled to each one's own volume, and might themselves prefer others. All three share r²SCAN's corrections for a denser k-mesh and for elastic images. Against five measured pairs of substitutional metals in Cu and Ag, r²SCAN's mean error is 0.03 eV (29%), and it missed our mark on their differences, so close members may be out of order. It binds six measured pairs with interstitial guests in Nb and Ta 8 to 80% too weakly, which met our mark for two interstitials, and missed it for an interstitial with a substitutional guest. Compounds haven't been checked. In three tests in Al and Cu, a larger cell moved r²SCAN's values by 0.001 to 0.08 eV (2 to 60%)."}, {"for": ["fcc-Co, with Mn (in place of Co) and O (between the sites)"], "about": "Plane-wave PAW DFT in VASP 6.6.1, at 0 K and with no zero-point energy, in one periodic supercell of the ideal crystal. The learned potential PET-MAD proposed starts, and r²SCAN relaxed them. PBEsol and RPBE are single points on those structures, scaled to each one's own volume, and might themselves prefer others. All three share r²SCAN's corrections for a denser k-mesh and for elastic images. Against five measured pairs of substitutional metals in Cu and Ag, r²SCAN's mean error is 0.03 eV (29%), and it missed our mark on their differences, so close members may be out of order. It binds six measured pairs with interstitial guests in Nb and Ta 8 to 80% too weakly, which met our mark for two interstitials, and missed it for an interstitial with a substitutional guest. Compounds haven't been checked. In three tests in Al and Cu, a larger cell moved r²SCAN's values by 0.001 to 0.08 eV (2 to 60%). r²SCAN overstates cobalt's moment, which may shift these energies. In this host it often binds close pairs with C or N far more strongly than the other two methods, by enough to change the sign."}], "members": [{"member": "Al, with Mn (in place of Al) and O (between the sites)", "note": "r²SCAN's are 2.06 Å apart. Its own record lists doubts.", "r²SCAN": -0.332, "PBEsol": -0.394, "RPBE": -0.354}, {"member": "Cu, with Mn (in place of Cu) and O (between the sites)", "note": "r²SCAN's are 1.90 Å apart.", "r²SCAN": 0.478, "PBEsol": 0.531, "RPBE": 0.485}, {"member": "CuAl₂, with Mn (in place of Cu) and O (between the sites)", "note": "r²SCAN's are 3.12 Å apart. Its own record lists doubts.", "r²SCAN": -0.063, "PBEsol": -0.074, "RPBE": -0.053}, {"member": "Ir, with Mn (in place of Ir) and O (off-centre in a vacancy of Ir)", "note": "r²SCAN's are 1.84 Å apart. Its own record lists doubts.", "r²SCAN": 0.621, "PBEsol": 0.654, "RPBE": 0.613}, {"member": "Mo, with Mn (in place of Mo) and O (between the sites)", "note": "r²SCAN's are 1.88 Å apart. Its own record lists doubts.", "r²SCAN": 0.867, "PBEsol": 0.946, "RPBE": 0.797}, {"member": "NiAl, with Mn (in place of Al) and O (off-centre in a vacancy of Ni)", "note": "r²SCAN's are 2.11 Å apart. Its own record lists doubts.", "r²SCAN": 0.152, "PBEsol": 0.085, "RPBE": 0.1}, {"member": "Rh, with Mn (in place of Rh) and O (between the sites)", "note": "r²SCAN's are 1.81 Å apart.", "r²SCAN": 0.611, "PBEsol": 0.808, "RPBE": 0.656}, {"member": "Ru, with Mn (in place of Ru) and O (between the sites)", "note": "r²SCAN's are 1.77 Å apart. Its own record lists doubts.", "r²SCAN": 0.908, "PBEsol": 1.081, "RPBE": 0.934}, {"member": "RuAl, with Mn (in place of Al) and O (between the sites)", "note": "r²SCAN's are 1.95 Å apart. Its own record lists doubts.", "r²SCAN": -0.45, "PBEsol": -0.306, "RPBE": -0.374}, {"member": "fcc-Co, with Mn (in place of Co) and O (between the sites)", "note": "r²SCAN's are 1.94 Å apart. Its own record lists doubts.", "r²SCAN": 0.287, "PBEsol": 0.3, "RPBE": 0.221}], "agreement": {"margin": 0.02, "all methods": {"on_each_member's_sign": {"agree": 10, "disagree": 0}, "on_each_pair's_order": {"agree": 43, "disagree": 1, "too_close_to_tell": 1}}, "PBEsol against r²SCAN": {"on_each_member's_sign": {"agree": 10, "disagree": 0}, "on_each_pair's_order": {"agree": 43, "disagree": 1, "too_close_to_tell": 1}, "mean_difference": 0.0552, "mean_absolute_difference_as_percent_of_the_mean_size": 17.4, "mean_absolute_difference_in_changes_between_members_as_percent_of_their_mean_size": 19.6}, "RPBE against r²SCAN": {"on_each_member's_sign": {"agree": 10, "disagree": 0}, "on_each_pair's_order": {"agree": 43, "disagree": 0, "too_close_to_tell": 2}, "mean_difference": -0.0054, "mean_absolute_difference_as_percent_of_the_mean_size": 8.0, "mean_absolute_difference_in_changes_between_members_as_percent_of_their_mean_size": 10.1}}}]}